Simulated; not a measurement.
{"formula": "C6H4Cl2CuN2", "space_group": "P2_1/c", "property": "refractive index and optical absorption", "method": {"name": "r²SCAN+rVV10 by independent particles, moved to HSE06's gap, without excitons, local fields, phonons or spin–orbit coupling", "program": "dft", "known_error": "We have no test on magnets, and in our tests on 54 other crystals with direct gaps over 1.2 eV, it missed the refractive index measured below the gap by 3% on average."}, "notes": ["The onsets share the error of HSE06's gap. In our tests on 44 magnetic insulators of 3d metals, HSE06 missed the measured gap, mostly an edge of absorption, by 0.7 eV on average, and was usually too wide.", "The remaining notes are on the crystal's structure and ground state.", "r²SCAN binds monovalent Cu in halides too weakly against divalent Cu and the metal, by 0.3 to 0.5 eV for each Cu atom in our tests against measurement. So it makes the real CuCl, CuBr and CuI unstable, and halides with less Cu too stable.", "Without a U, the gap in r²SCAN+rVV10 of a compound with moments on an open d shell can be several times too narrow.", "r²SCAN+rVV10 can choose the wrong magnetic order, or give one to a crystal that really has none."], "caution": "Some of these results are doubtful; see the notes after them.", "structure": {"cell": {"a": 3.703, "b": 13.764, "c": 15.523, "beta": 97.34}, "sites": [["Cu", "4e", 0.1583, 0.1161, 0.4959], ["C", "4e", 0.0341, 0.5233, 0.626], ["C", "4e", 0.0514, 0.1211, 0.8546], ["C", "4e", 0.0654, 0.192, 0.9195], ["C", "4e", 0.1139, 0.1475, 0.7708], ["C", "4e", 0.1835, 0.2559, 0.2545], ["C", "4e", 0.1834, 0.1892, 0.3211], ["N", "4e", 0.1111, 0.0561, 0.112], ["N", "4e", 0.1272, 0.2151, 0.4018], ["H", "4e", 0.0266, 0.1739, 0.9856], ["H", "4e", 0.1045, 0.0938, 0.7195], ["H", "4e", 0.2324, 0.2317, 0.1907], ["H", "4e", 0.2288, 0.1127, 0.3108], ["Cl", "4e", 0.2348, 0.5139, 0.0906], ["Cl", "4e", 0.3653, 0.6952, 0.93]], "relaxed_in": "r²SCAN+rVV10", "starting_structure": "a measured one from the Crystallography Open Database"}, "values": {"refractive_index_at_long_wavelengths": 1.78, "electronic_permittivity": 3.16, "refractive_index_at_589_nm": 1.82, "refractive_index_at_589_nm_by_polarisation": {"at 3° from a": 1.66, "nearly perpendicular to the ab plane": 1.82, "along b": 1.98}, "birefringence_at_long_wavelengths": 0.297, "birefringence_at_589_nm": 0.32, "abbe_number": 23, "onset_of_direct_absorption_at_1_per_μm_eV": 3.25, "onset_above_band_gap_eV": 0.15, "onset_of_direct_absorption_at_10_per_μm_eV": 3.95, "direct_absorption_at_589_nm_per_μm": 0, "efficiency_of_an_ideal_solar_cell_0.5_μm_thick_by_direct_absorption_percent": 2.2}, "ground_state": {"method": "r²SCAN+rVV10", "program": "dft", "energy_above_hull_meV_per_atom": 283, "magnetic_order": "antiferromagnetic"}, "notes_on_the_results": {"notes": ["Every transition is moved up by 1.86 eV, which makes the least direct gap 3.10 eV, as in HSE06. That is also its band gap.", "The transition across r²SCAN+rVV10's least direct gap is forbidden or nearly so: its Kane energy 2|p|²/m is under 0.01 eV. The first transition at that point whose mean Kane energy is 1 eV or more lies 2.30 eV higher.", "Some polarisation reaches 1 per μm at 3.10 eV, and each has done so by 3.56 eV. But they don't all reach it at once until 4.05 eV.", "Up to 10 eV, the mean ε₂, smoothed by 0.1 eV, has peaks of 0.57 at 4.0 eV, 1.6 at 5.4 eV, 7.2 at 6.4 eV and 4.5 at 6.9 eV.", "Sunlight (AM1.5G) offers 1.3 mA/cm² above the band gap of 3.10 eV, of which a film 500 nm thick on a mirror, with no reflection at its front, absorbs 0.9. With only the radiative loss of a perfect absorber with that gap, a film's efficiency would be 2.2%. That is as uncertain as the absorption near the edge.", "The shift exceeds the gap that it corrects, so the strength of the absorption near the edge is uncertain. Where that absorption is strong, the index is uncertain too, even at long wavelengths. In a magnet one shift for all transitions is crude, and those within an ion's own shell, which colour many such crystals, are missing. Local fields would lower the index and the absorption most for light polarised perpendicular to its chains."]}, "run_times": {"this_property": ["HSE06 single point with band energies (120 atoms, 4 k-points, bands at 3 k-points, spin-polarised): 2.5 min on 32 vCPUs (AMD EPYC).", "r²SCAN+rVV10 single point with independent-particle optics (120 atoms, 36 k-points, 625 bands, k·p interpolation between the k-points, spin-polarised): 9.8 min on 16 vCPUs (AMD EPYC).", "r²SCAN+rVV10 single point with independent-particle optics (120 atoms, 36 k-points, 1 k-point for the optics, 149 empty bands, spin-polarised): 8.6 min on 16 vCPUs (AMD EPYC).", "Together these used 6.2 vCPU-hours."]}}